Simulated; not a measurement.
{"formula": "Ba2CaSb2", "space_group": "P2_1/c", "property": "spin–orbit splittings at the band edges", "method": {"name": "r²SCAN with spin–orbit coupling", "program": "dft", "known_error": "In our tests on 11 semiconductors with no atom heavier than tellurium, r²SCAN's split-off energies were typically 5% under the measured ones (in Carrier and Wei, arXiv:cond-mat/0403409), while its gaps are usually too narrow, and its spin splittings have had only one test against measurement (Sakano et al., arXiv:1205.3005)."}, "notes": ["The bands, and so the gap, were made self-consistent with spin–orbit coupling, with no atom moved.", "The crystal has an inversion, which with time reversal keeps every level twofold, so no band's spins are split.", "Coordinates of k are in the reciprocal axes of the conventional cell.", "The remaining notes are on the crystal's structure and ground state.", "The gap in r²SCAN+rVV10 is typically 20 to 30% too narrow, by our tests."], "structure": {"cell": {"a": 10.705, "b": 8.904, "c": 8.727, "beta": 96.34}, "sites": [["Ba", "4e", 0.0776, 0.2302, 0.0259], ["Ba", "4e", 0.3302, 0.6836, 0.9704], ["Ca", "4e", 0.3755, 0.0986, 0.8452], ["Sb", "4e", 0.128, 0.5638, 0.2428], ["Sb", "4e", 0.3932, 0.0912, 0.205]], "relaxed_in": "r²SCAN+rVV10", "starting_structure": "a calculated one from the Alexandria database"}, "values": {"r²SCAN_gap_without_the_coupling_eV": 1.63, "r²SCAN_gap_with_the_coupling_eV": 1.59, "valence_top_at": "Γ", "conduction_bottom_at": "near k = (0, 0.37, 0)", "valence_spin_splitting_meV": 0, "valence_spin_splitting_coefficient_α_eV_Å": 0, "conduction_spin_splitting_meV": 0, "conduction_spin_splitting_coefficient_α_eV_Å": 0}, "ground_state": {"method": "r²SCAN+rVV10", "program": "dft", "energy_above_hull_meV_per_atom": 14, "magnetic_order": "none"}, "notes_on_the_results": {"notes": ["Without the coupling, neither edge is a threefold level that lies clear of the other bands, so no split-off energy is given."]}, "run_times": {"this_property": ["r²SCAN single point (20 atoms, 12 k-points): 16 s on 4 vCPUs (AMD EPYC).", "r²SCAN single point (20 atoms, 54 k-points): 15 s on 16 vCPUs (AMD EPYC).", "r²SCAN single point with band energies, 3 runs (20 atoms, 12 k-points): from 20 s (bands at 34 k-points) to 57 s (bands at 46 k-points) on 16 vCPUs (AMD EPYC), summing to 1.8 min.", "r²SCAN+SOC single point with band energies (20 atoms, 12 k-points, with a search for the band edges over many further k-points): 51 s on 16 vCPUs (AMD EPYC).", "Together these used 47 vCPU-minutes."]}}